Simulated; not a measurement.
{"formula": "Ni20Zn3B6", "space_group": "Fm-3m", "property": "optical response and colour of a metal", "method": {"name": "r²SCAN", "program": "dft", "known_error": "In our tests on 21 metals, its reflectance near 633 nm missed the measured one by 4 percentage points in the median, but by 19 to 28 in copper, TiN and AuAl₂, and in an earlier test by 38 in VN."}, "notes": ["The spectrum is that of independent particles, without local fields or spin–orbit coupling. The free electrons' damping isn't calculated, but taken as 0.1 eV. The transitions between bands are smeared by 0.1 eV, and their lifetimes, which would smooth peaks and dips, are left out.", "A reflectance is a flat surface's at normal incidence, and the colour is that of its mirror reflection in daylight. They and ε are means over polarisations. The film is free-standing and has that mean ε, and the sunlight is AM1.5G. The sphere is far smaller than the wavelength, and a value for a range is a mean over photon energy.", "The lowest plasmon is taken as the first energy at which ε₁ rises through zero with an ε₂ under 2, or under 5 if that zero is sharp. The strongest peak of energy loss can lie far higher. Over 8 eV ε₁ often grazes zero, so the plasmon can be many eV wide, and another zero could have counted. Its energy hasn't been tested against measurement."], "structure": {"cell": {"a": 10.392}, "sites": [["Ni", "32f", 0.383, 0.383, 0.383], ["Ni", "48h", 0, 0.169, 0.169], ["Zn", "4a", 0, 0, 0], ["Zn", "8c", 0.25, 0.25, 0.25], ["B", "24e", 0.275, 0, 0]], "relaxed_in": "r²SCAN", "starting_structure": "a calculated one from the Materials Project"}, "values": {"unscreened_plasma_energy_of_free_electrons_eV": 2.52, "lowest_plasmon_eV": 16.92, "interband_onset_eV": null, "reflectance_percent": {"450 nm": 45, "550 nm": 58, "633 nm": 63, "650 nm": 64}, "permittivity_at_633_nm": {"ε1": -8.7, "ε2": 18}, "interband_ε2": {"0.5 eV": 94, "0.75 eV": 105, "1 eV": 57, "1.25 eV": 39, "1.5 eV": 27, "2 eV": 17, "3 eV": 12, "5 eV": 6.7}, "plasmonic_quality_−ε1/ε2_at_633_nm": 0.49, "colour_CIELAB": {"L*": 81, "a*": 0, "b*": 13, "C*": 13}, "sunlight_absorbed_by_an_opaque_piece_percent": 36, "daylight_through_a_10_nm_film_percent": 30, "absorption_of_a_small_sphere_in_water_um2_per_um3": {"400 to 700 nm": 20, "700 to 1350 nm": 4.1}, "mean_interband_ε2_from_800_to_2500_nm": 63}, "ground_state": {"method": "r²SCAN", "program": "dft", "energy_above_hull_meV_per_atom": 0, "magnetic_order": "none"}, "notes_on_the_results": {"notes": ["The DFT code found the electrons' ground state again for the spectrum, with its own PAW datasets, at the structure that an earlier build had relaxed. The spectrum's ε₁ includes, at each photon energy, the part from the empty bands above those that are summed, and from the atoms' cores where their datasets allow that.", "The mean ε₁ first rises through zero at 0.22 eV, but with an ε₂ of 201 that is too damped to count as a plasmon. The lowest zero that is sharp, or has little loss, is the plasmon at 16.92 eV.", "Up to 8 eV, the mean ε₂ of the transitions between bands has a local peak of 8.0 at 5.4 eV. It is already over 1 at 0.3 eV, the lowest energy that is looked at, so no onset is given. A clear window, in which it stays under 1 just above the plasmon, is looked for only where the plasmon lies under 5 eV.", "The absorption of a small sphere of it in water has no strong, clear peak between 0.5 and 5 eV, but rises to 57 μm² per μm³ by 5 eV. The sphere's plasmon needs ε₁ near −3.5 and a small ε₂.", "ε₁ only grazes zero at the plasmon of 16.92 eV, so a small change in ε₁ would remove that crossing. From 16.57 eV, where it turns negative, up to the plasmon, it stays within 0.05 of zero. At energies just above the plasmon it stays under 0.02, and it turns negative again at 17.12 eV. Its widest positive stretch after that is from 19.66 eV to the spectrum's end, at 24.00 eV."]}, "run_times": {"this_property": ["r²SCAN single point with independent-particle optics (29 atoms, 6×6×6 k-mesh, 199 empty bands, k·p interpolation between the k-points): 1.8 min on 16 vCPUs (Intel Xeon)."]}}